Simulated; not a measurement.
{"formula": "RbH2PO2", "space_group": "Pnma", "property": "orbital make-up of the electronic states", "method": {"name": "r²SCAN, with Löwdin's projections of the states", "program": "our DFT code", "known_error": "In our tests on 61 crystals, our DFT code and VASP agreed within 0.05 eV on a centre and 1 point on a share nine times in ten, but another choice of orbitals often changes a share by 10 to 60% of itself, and typically moves a centre by 0.1 eV, or by 0.3 for an early metal's d and 0.7 for a metal's p."}, "notes": ["Our DFT code projects the states on free atoms' orbitals, made orthogonal by Löwdin's method, and our own script averages over energy, so counts and shares are approximate.", "A shell's centre is the mean energy of the middle 80% of its filled states, over all its element's atoms, and its marks are the means around their 10% and 90% points. Its count includes its share of the bonds, so a formally empty shell has one too.", "What a shell has below the lowest energy that is counted, as in the 2s bands of N, O and F, is left out, so its count can be short.", "Energies are from the valence-band top, and states are counted down to −12 eV, or −17 for Rb 4p. A shell may have gaps between its marks, so its centre is a mean and needn't be a level. Weight in a distant band can pull a mark far out, and the centre too.", "The shares of the highest filled and the lowest empty state are means over any states that are degenerate with them. Those within 0.3 eV can differ, since a flatter band nearby can outweigh that state.", "These states are calculated without spin–orbit coupling, which would split Rb 4p.", "The remaining notes are on the crystal's structure and ground state.", "The gap in r²SCAN is typically 20 to 30% too narrow, by our tests."], "caution": "Some of these results are doubtful; see the notes after them.", "structure": {"cell": {"a": 7.887, "b": 6.444, "c": 7.528}, "sites": [["Rb", "4c", 0.1293, 0.25, 0.1394], ["H", "4c", -0.0177, 0.25, 0.5547], ["H", "4c", 0.2613, 0.25, 0.5509], ["P", "4c", 0.1232, 0.25, 0.6725], ["O", "8d", 0.1251, 0.0492, 0.7746]], "relaxed_in": "r²SCAN", "starting_structure": "a measured one from the Crystallography Open Database"}, "values": {"filled_shells": {"Rb 4p": {"electrons_per_atom": 6.0, "centre_eV": -8.17, "lower_mark_eV": -8.5, "upper_mark_eV": -7.8}, "H 1s": {"electrons_per_atom": 1.1, "centre_eV": -3.71, "lower_mark_eV": -8.4, "upper_mark_eV": -0.1}, "P 3p": {"electrons_per_atom": 1.9, "centre_eV": -4.66, "lower_mark_eV": -7.9, "upper_mark_eV": -3.3}, "O 2p": {"electrons_per_atom": 5.1, "centre_eV": -1.7, "lower_mark_eV": -4.5, "upper_mark_eV": -0.4}}, "shares_within_0.3_eV_of_the_valence_band_top_percent": {"O 2p": 64, "H 1s": 31, "P 3p": 1, "the rest": 4}, "shares_within_0.3_eV_of_the_conduction_band_bottom_percent": {"P 3p": 30, "O 2p": 7, "H 1s": 5, "the rest": 58}, "shares_of_the_highest_filled_state_percent": {"O 2p": 64, "H 1s": 30, "P 3p": 1, "the rest": 5}, "shares_of_the_lowest_empty_state_percent": {"P 3p": 29, "O 2p": 6, "H 1s": 4, "the rest": 61}}, "ground_state": {"method": "r²SCAN", "program": "our DFT code", "energy_above_hull_meV_per_atom": 37, "magnetic_order": "none"}, "notes_on_the_results": {"notes": ["The highest energy at which Rb 4p holds most of the states is −7.63 eV, and the next band begins 2.60 eV above that.", "The rest of the states lies in shells that aren't named, such as most elements' outer s, or in no orbital, as between the atoms. At the conduction-band bottom it is so large that the named shells are a poor description. Most metals' empty p shells aren't projected on, so their neighbours' counts and shares take in part of that weight."]}, "run_times": {"this_property": ["Our DFT code, r²SCAN single point with density of states (24 atoms, 4×4×4 k-mesh, 504-point k-mesh for the density of states): 24 s on 16 vCPUs (AMD EPYC)."]}}